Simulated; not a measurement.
{"material": "amorphous SiO₂/largely crystalline HfO₂ with an oxide layer of 75% Nb and 25% Sn", "family": "dipole layers between amorphous silica and largely crystalline hafnia", "design": {"dopant": "Nb", "codopant": "Sn", "share": 25}, "added_cations_1e14_per_cm2": {"Nb": 5.44, "Sn": 1.81}, "method": "Learned potentials made this structure. NEP89 quenched the two films, and PET-MAD relaxed them, and then, with every mass set to 25 u, melted the middle of the stack at 5000 K, held it at 3200 K for 4.5 ps, cooled it to 1400 K in 9 ps and then to 100 K, and relaxed it. r²SCAN at 500 eV (PAW, Γ point, dipole correction) then relaxed it for up to 12 steps, towards 0.12 eV/Å. Atoms tagged 0 stayed where the potentials put them, and those tagged 2 moved as one body. The undoped stacks' and crystalline oxides' values were calculated beforehand in the DFT code, with the same PAW files. A threshold shift is the vacuum step of a blank, which is the same stack with a layer of HfO₂, less this stack's.", "check_against_measurements": "This method missed its check: for six elements, differences between mean shifts were 0.32 V off, where 0.25 was allowed and predicting no change gives 0.44. That supports a large change's direction, and not its size. The other quantities are unchecked. No measured shift was compared for Nb. No measured shift was compared for Sn.", "limits": "There is no silicon channel, gate metal or fixed charge, and the layer was put at the interface by hand. The potentials have no explicit long-range electrostatics. PET-MAD's energies favour large dipoles more than r²SCAN's do, so it probably exaggerates differences between layers. The slab's free faces can set its gap. The melt's height is fixed by an assumed volume for each oxide, which the added thickness mostly repeats.", "note": "This is one small glass. Its step scatters from glass to glass by 0.6 to 1.2 V, depending on the layer, so only the mean of many is a prediction. A state's shares are as the DFT code divides it among the atoms, and another division would give other shares.", "zero_of_the_shifts": "The blank only adds HfO₂ to HfO₂, which should shift nothing, yet its vacuum step lies 0.26 ± 0.05 V from that of the stack with no layer, for an unknown cause. So the zero of these shifts is unsure by about that much, and those from the blank were mostly more negative than the measured ones. This layer's mean shift is negative from the blank and positive from the stack with no layer, so the calculation doesn't show which way it moves a threshold.", "threshold_shift_of_all_cells_V": {"mean": -0.261, "standard_error": 0.077, "cells": 123, "mean_from_the_stack_with_no_layer": 0.012}, "r2SCAN": {"vacuum_step_hafnia_less_silica_eV": -0.537, "slab_gap_eV": 2.862, "highest_filled_state_shares": {"O": 0.94, "Si": 0.0, "Hf": 0.06, "Sn": 0.0, "Nb": 0.0}, "lowest_empty_state_shares": {"O": 0.33, "Si": 0.0, "Hf": 0.02, "Sn": 0.03, "Nb": 0.61}, "threshold_shift_V": -0.347, "largest_force_left_eV_per_angstrom": 0.1, "dopants": {"Nb": {"effective_coordination_number": 4.96, "oxygen_bond_angstrom": 1.939, "share_of_its_oxygens_on_Si": 0.0, "share_of_its_oxygens_on_Hf": 0.68}, "Sn": {"effective_coordination_number": 5.13, "oxygen_bond_angstrom": 2.022, "share_of_its_oxygens_on_Si": 0.0, "share_of_its_oxygens_on_Hf": 0.6}}, "Si_O_Si_bridges": 48, "oxygens_on_one_Si": 0, "O_O_bonds": 0}, "structure_from_the_learned_potentials": {"cell_angstrom": [10.5, 10.5, 30.0], "elements": "O Si O O O O Si O O O Si O O Si O O Si Si Si O O Si O O O Si Si O Si O O O Si O O Si Si O O Si O Si O Si O O O O Si Si O O Si O O Si O O Si O O O O O O O Si O O O Si O O O Hf O O O O O Hf O O Hf O O Hf O O O Hf O O O Hf O O O Hf O Hf O O O O O O O O O O O Hf O O Hf Hf Hf O O Hf O O Hf Hf Hf Hf Hf Hf Hf O O O Hf Hf Hf O O O O O O Hf O Sn O O O O Nb O Nb O Nb O O Nb Nb O O Sn O O O O Nb O O O O O", "tags": "010010001011001101110100101100110100100110001000000100100001011101101111112212221112112212212112212111222112122222112122222121222111111121111212111111111111111111111111111", "positions_angstrom": [[7.891, 5.193, 6.518], [9.343, 1.813, 10.564], [6.822, 0.282, 8.248], [1.609, 0.13, 8.198], [1.849, 1.585, 10.489], [0.536, 1.276, 6.076], [8.693, 3.921, 7.182], [8.406, 7.182, 8.219], [3.5, 9.01, 12.161], [0.491, 7.145, 8.111], [8.821, 4.692, 10.292], [7.814, 1.716, 10.065], [2.058, 3.404, 5.568], [9.74, 7.282, 9.158], [9.683, 6.097, 10.304], [7.09, 8.952, 10.121], [4.563, 2.6, 8.456], [2.379, 7.988, 11.581], [3.258, 5.119, 11.673], [7.3, 4.993, 10.796], [5.439, 8.671, 7.951], [9.999, 9.389, 11.363], [3.94, 5.146, 5.429], [1.858, 6.798, 5.838], [3.037, 5.227, 10.062], [4.308, 0.776, 6.128], [6.028, 5.957, 11.133], [0.924, 8.733, 11.818], [6.03, 9.64, 9.101], [7.02, 7.79, 6.045], [1.584, 3.726, 18.644], [3.919, 1.111, 12.083], [7.302, 1.797, 8.514], [9.792, 8.737, 9.891], [4.41, 7.724, 5.683], [0.564, 7.515, 6.515], [7.047, 8.72, 11.724], [9.622, 7.086, 5.887], [4.414, 2.258, 5.379], [3.155, 2.249, 11.208], [9.824, 0.527, 11.478], [1.221, 1.483, 9.0], [6.127, 2.892, 8.554], [3.434, 6.524, 6.165], [4.868, 5.2, 11.993], [3.928, 3.719, 7.502], [5.436, 10.142, 5.77], [4.317, 1.161, 7.719], [8.194, 6.815, 6.639], [3.628, 3.622, 5.913], [8.135, 2.38, 7.23], [2.506, 6.478, 12.264], [0.884, 2.815, 6.497], [3.536, 6.479, 7.775], [10.132, 1.546, 9.188], [1.424, 10.497, 6.576], [8.848, 4.271, 8.743], [2.868, 0.084, 5.84], [5.616, 8.594, 6.334], [9.481, 3.381, 11.091], [0.703, 9.109, 6.258], [6.621, 7.195, 12.001], [2.788, 3.598, 12.065], [4.822, 10.16, 10.071], [10.112, 3.799, 6.409], [4.08, 2.664, 9.969], [3.664, 6.55, 9.353], [1.507, 2.741, 8.013], [5.246, 6.565, 9.825], [8.628, 8.932, 12.276], [4.545, 10.157, 11.688], [2.799, 7.786, 10.006], [3.156, 8.642, 20.825], [8.883, 8.926, 19.655], [10.103, 0.652, 23.092], [8.355, 10.036, 22.805], [10.083, 0.938, 20.859], [6.603, 9.714, 24.616], [8.354, 7.312, 22.612], [8.351, 2.063, 22.605], [10.308, 4.914, 19.322], [3.105, 9.134, 17.586], [5.54, 1.127, 15.964], [4.852, 8.567, 24.194], [10.101, 6.373, 20.909], [9.152, 3.249, 18.706], [1.352, 8.568, 24.197], [1.352, 4.79, 22.807], [3.136, 3.541, 20.655], [4.852, 10.037, 22.802], [8.352, 3.314, 24.191], [2.845, 5.378, 17.155], [8.353, 4.788, 22.805], [1.843, 7.517, 15.89], [8.086, 7.1, 20.373], [3.104, 2.021, 24.561], [3.107, 7.272, 24.57], [8.571, 5.752, 18.866], [6.602, 5.901, 23.096], [3.102, 0.968, 21.008], [0.216, 6.534, 15.642], [7.198, 8.239, 14.705], [4.85, 4.789, 22.806], [6.599, 7.273, 24.564], [6.602, 2.022, 24.559], [1.399, 6.228, 19.043], [4.451, 1.36, 18.804], [4.849, 7.314, 22.61], [6.731, 7.616, 18.756], [4.85, 2.063, 22.605], [10.099, 2.02, 24.564], [1.352, 10.038, 22.804], [3.102, 0.652, 23.09], [1.349, 7.316, 22.615], [3.299, 2.996, 16.048], [8.335, 2.342, 20.405], [8.354, 8.566, 24.196], [1.5, 7.491, 20.588], [3.101, 9.714, 24.617], [1.349, 2.065, 22.607], [4.851, 3.314, 24.191], [10.104, 9.713, 24.62], [10.1, 7.271, 24.573], [10.161, 10.398, 19.095], [10.102, 5.904, 23.099], [1.451, 2.333, 20.492], [1.351, 3.316, 24.193], [6.604, 0.65, 23.089], [3.101, 5.904, 23.098], [6.934, 9.816, 19.478], [1.103, 9.064, 19.466], [1.462, 1.03, 18.977], [6.721, 8.624, 21.077], [7.001, 7.529, 16.739], [5.012, 7.636, 20.504], [4.961, 2.445, 20.507], [6.602, 4.462, 24.619], [8.188, 0.908, 18.81], [0.857, 2.345, 15.565], [4.975, 9.431, 19.416], [6.442, 6.107, 21.001], [10.102, 4.461, 24.621], [3.062, 10.141, 19.39], [3.1, 4.462, 24.621], [8.257, 4.154, 17.196], [7.409, 5.639, 16.278], [6.003, 9.799, 12.354], [9.929, 7.18, 13.95], [5.034, 7.476, 16.2], [10.085, 0.996, 15.511], [10.221, 0.113, 17.067], [3.107, 5.017, 19.222], [3.113, 6.087, 20.946], [3.402, 7.428, 17.017], [6.703, 2.824, 17.392], [8.177, 0.187, 15.101], [1.695, 3.925, 16.368], [8.937, 8.687, 14.522], [6.586, 0.899, 20.879], [6.682, 3.388, 20.437], [4.739, 2.538, 17.232], [10.295, 4.928, 16.952], [10.287, 3.542, 20.81], [4.074, 6.759, 18.784], [8.694, 2.377, 16.027], [7.244, 0.941, 16.594], [4.594, 3.975, 18.685], [10.413, 10.109, 14.286], [9.225, 7.936, 16.29], [7.019, 9.7, 17.312], [1.378, 4.972, 14.928]]}, "structure_after_r2SCAN": {"cell_angstrom": [10.5, 10.5, 30.0], "elements": "O Si O O O O Si O O O Si O O Si O O Si Si Si O O Si O O O Si Si O Si O O O Si O O Si Si O O Si O Si O Si O O O O Si Si O O Si O O Si O O Si O O O O O O O Si O O O Si O O O Hf O O O O O Hf O O Hf O O Hf O O O Hf O O O Hf O O O Hf O Hf O O O O O O O O O O O Hf O O Hf Hf Hf O O Hf O O Hf Hf Hf Hf Hf Hf Hf O O O Hf Hf Hf O O O O O O Hf O Sn O O O O Nb O Nb O Nb O O Nb Nb O O Sn O O O O Nb O O O O O", "tags": "010010001011001101110100101100110100100110001000000100100001011101101111112212221112112212212112212111222112122222112122222121222111111121111212111111111111111111111111111", "positions_angstrom": [[7.891, 5.193, 6.518], [9.342, 1.8, 10.57], [6.822, 0.282, 8.248], [1.609, 0.13, 8.198], [1.854, 1.578, 10.488], [0.536, 1.276, 6.076], [8.693, 3.921, 7.182], [8.406, 7.182, 8.219], [3.523, 8.986, 12.162], [0.491, 7.145, 8.111], [8.831, 4.684, 10.294], [7.816, 1.72, 10.062], [2.058, 3.404, 5.568], [9.74, 7.282, 9.158], [9.689, 6.093, 10.297], [7.095, 8.953, 10.118], [4.563, 2.6, 8.456], [2.4, 7.968, 11.579], [3.268, 5.098, 11.672], [7.312, 4.978, 10.797], [5.439, 8.671, 7.951], [10.006, 9.36, 11.369], [3.94, 5.146, 5.429], [1.858, 6.798, 5.838], [3.042, 5.207, 10.059], [4.308, 0.776, 6.128], [6.036, 5.936, 11.124], [0.944, 8.708, 11.786], [6.03, 9.64, 9.101], [7.02, 7.79, 6.045], [1.74, 3.39, 18.638], [3.938, 1.092, 12.08], [7.302, 1.797, 8.514], [9.795, 8.737, 9.881], [4.41, 7.724, 5.683], [0.564, 7.515, 6.515], [7.069, 8.702, 11.722], [9.622, 7.086, 5.887], [4.414, 2.258, 5.379], [3.165, 2.228, 11.212], [9.804, 0.499, 11.475], [1.221, 1.483, 9.0], [6.127, 2.892, 8.554], [3.434, 6.524, 6.165], [4.878, 5.179, 11.981], [3.928, 3.719, 7.502], [5.436, 10.142, 5.77], [4.317, 1.161, 7.719], [8.194, 6.815, 6.639], [3.628, 3.622, 5.913], [8.135, 2.38, 7.23], [2.52, 6.458, 12.26], [0.884, 2.815, 6.497], [3.536, 6.479, 7.775], [10.132, 1.54, 9.192], [1.424, 10.497, 6.576], [8.848, 4.271, 8.743], [2.868, 0.084, 5.84], [5.616, 8.594, 6.334], [9.488, 3.37, 11.088], [0.703, 9.109, 6.258], [6.609, 7.187, 11.978], [2.802, 3.577, 12.064], [4.824, 10.147, 10.076], [10.112, 3.799, 6.409], [4.082, 2.648, 9.969], [3.674, 6.527, 9.353], [1.507, 2.741, 8.013], [5.259, 6.523, 9.803], [8.653, 8.85, 12.262], [4.566, 10.136, 11.697], [2.824, 7.768, 10.006], [3.314, 8.288, 20.8], [9.028, 8.592, 19.616], [10.258, 0.291, 23.073], [8.51, 9.675, 22.786], [10.214, 0.595, 20.818], [6.758, 9.353, 24.598], [8.509, 6.952, 22.594], [8.506, 1.702, 22.587], [10.473, 4.575, 19.32], [3.239, 8.795, 17.57], [5.743, 0.789, 16.043], [5.007, 8.206, 24.175], [10.259, 6.033, 20.882], [9.318, 2.91, 18.706], [1.507, 8.207, 24.179], [1.506, 4.429, 22.789], [3.297, 3.194, 20.634], [5.007, 9.676, 22.783], [8.507, 2.953, 24.173], [2.991, 5.05, 17.135], [8.508, 4.427, 22.786], [1.938, 7.176, 15.898], [8.241, 6.764, 20.345], [3.258, 1.66, 24.542], [3.262, 6.912, 24.551], [8.722, 5.384, 18.849], [6.757, 5.54, 23.077], [3.262, 0.622, 20.988], [0.331, 6.201, 15.577], [7.323, 7.968, 14.679], [5.005, 4.428, 22.787], [6.754, 6.912, 24.546], [6.756, 1.661, 24.54], [1.561, 5.896, 19.023], [4.616, 1.045, 18.801], [5.004, 6.953, 22.591], [6.896, 7.261, 18.716], [5.005, 1.702, 22.586], [10.254, 1.659, 24.545], [1.507, 9.677, 22.786], [3.257, 0.291, 23.071], [1.504, 6.955, 22.596], [3.475, 2.68, 16.067], [8.491, 2.004, 20.397], [8.509, 8.205, 24.177], [1.658, 7.146, 20.576], [3.256, 9.353, 24.599], [1.504, 1.704, 22.589], [5.006, 2.953, 24.172], [10.259, 9.352, 24.602], [10.255, 6.91, 24.555], [10.32, 10.053, 19.062], [10.257, 5.543, 23.08], [1.611, 1.985, 20.477], [1.506, 2.955, 24.175], [6.759, 0.29, 23.071], [3.256, 5.543, 23.079], [7.075, 9.472, 19.447], [1.245, 8.734, 19.482], [1.62, 0.687, 18.962], [6.879, 8.274, 21.041], [7.126, 7.221, 16.707], [5.17, 7.284, 20.488], [5.125, 2.094, 20.519], [6.756, 4.101, 24.6], [8.307, 0.59, 18.743], [1.055, 2.019, 15.548], [5.127, 9.072, 19.378], [6.601, 5.763, 20.97], [10.256, 4.1, 24.602], [3.224, 9.79, 19.382], [3.255, 4.101, 24.602], [8.43, 3.861, 17.208], [7.652, 5.35, 16.233], [6.031, 9.788, 12.357], [10.06, 6.921, 13.9], [5.165, 7.103, 16.186], [10.258, 0.701, 15.479], [10.373, -0.211, 17.03], [3.267, 4.668, 19.213], [3.267, 5.729, 20.926], [3.53, 7.093, 17.003], [6.88, 2.56, 17.375], [8.346, -0.112, 15.115], [1.857, 3.614, 16.352], [9.068, 8.414, 14.532], [6.751, 0.549, 20.854], [6.838, 3.044, 20.444], [4.927, 2.229, 17.236], [10.465, 4.609, 16.94], [10.458, 3.209, 20.808], [4.212, 6.425, 18.762], [8.887, 2.068, 16.039], [7.464, 0.631, 16.653], [4.777, 3.688, 18.66], [10.529, 9.837, 14.207], [9.376, 7.645, 16.264], [7.208, 9.345, 17.28], [1.512, 4.645, 14.897]]}, "run_times": ["melt and quench of 2 cells with the learned potential PET-MAD, 64 runs (171 atoms): 3,361 to 6,929 s each on 4 vCPUs (AMD EPYC, Intel Xeon).", "r²SCAN relaxation, 128 runs (171 atoms): 155 to 892 s each on 16 vCPUs (AMD EPYC, Intel Xeon).", "HSE06 single point, 4 runs (171 atoms): 633 to 824 s each on 16 vCPUs (AMD EPYC, Intel Xeon)."]}